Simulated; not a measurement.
{"formula": "ScNi2Cu", "space_group": "P4/mmm", "property": "optical response and colour of a metal", "method": {"name": "r²SCAN", "program": "dft", "known_error": "In our tests on 21 metals, its reflectance near 633 nm missed the measured one by 4 percentage points in the median, but by 19 to 28 in copper, TiN and AuAl₂, and in an earlier test by 38 in VN."}, "notes": ["The spectrum is that of independent particles, without local fields or spin–orbit coupling. The free electrons' damping isn't calculated, but taken as 0.1 eV. The transitions between bands are smeared by 0.1 eV, and their lifetimes, which would smooth peaks and dips, are left out.", "A reflectance is a flat surface's at normal incidence, and the colour is that of its mirror reflection in daylight. They and ε are means over polarisations. The film is free-standing and has that mean ε, and the sunlight is AM1.5G. The sphere is far smaller than the wavelength, and a value for a range is a mean over photon energy. The dip is the lowest clear local minimum from 390 to 750 nm, and its place is only rough.", "r²SCAN puts the filled d bands of Cu too high, so any transitions from them begin too low, in a true metal by some tenths of an eV.", "The lowest plasmon is taken as the first energy at which ε₁ rises through zero with an ε₂ under 2, or under 5 if that zero is sharp. The strongest peak of energy loss can lie far higher. Over 8 eV ε₁ often grazes zero, so the plasmon can be many eV wide, and another zero could have counted. Its energy hasn't been tested against measurement."], "values": {"unscreened_plasma_energy_of_free_electrons_eV": 2.8, "polarisation_of_plasmon_and_onset": "none, as they are those of the mean ε", "lowest_plasmon_eV": 14.12, "interband_onset_eV": null, "reflectance_percent": {"450 nm": 57, "550 nm": 64, "633 nm": 64, "650 nm": 64}, "permittivity_at_633_nm": {"ε1": -3.2, "ε2": 34}, "dip_in_reflectance": {"wavelength_nm": 470, "reflectance_percent": 57}, "interband_ε2": {"0.5 eV": 6.7, "0.75 eV": 21, "1 eV": 29, "1.25 eV": 42, "1.5 eV": 58, "2 eV": 33, "3 eV": 19, "5 eV": 7.1}, "plasmonic_quality_−ε1/ε2_at_633_nm": 0.09, "colour_CIELAB": {"L*": 84, "a*": -1, "b*": 5, "C*": 5}, "sunlight_absorbed_by_an_opaque_piece_percent": 38, "daylight_through_a_10_nm_film_percent": 14, "width_of_hyperbolic_range_eV": 0.0, "absorption_of_a_small_sphere_in_water_um2_per_um3": {"400 to 700 nm": 11, "700 to 1350 nm": 2.1}, "mean_interband_ε2_from_800_to_2500_nm": 32}, "structure": {"cell": {"a": 3.796, "c": 3.537}, "sites": [["Sc", "1a", 0, 0, 0], ["Ni", "2e", 0, 0.5, 0.5], ["Cu", "1c", 0.5, 0.5, 0]], "relaxed_in": "r²SCAN", "starting_structure": "a calculated one from the Alexandria database"}, "ground_state": {"method": "r²SCAN", "program": "dft", "energy_above_hull_meV_per_atom": 50, "magnetic_order": "none"}, "notes_on_the_results": {"notes": ["The mean ε₁ first rises through zero at 0.41 eV, but with an ε₂ of 15 that is too damped to count as a plasmon. The lowest zero that is sharp, or has little loss, is the plasmon at 14.12 eV.", "Up to 8 eV, the mean ε₂ of the transitions between bands has local peaks of 58 at 1.5 eV and 3.5 at 7.3 eV. It is already over 1 at 0.3 eV, the lowest energy that is looked at, so no onset is given. A clear window, in which it stays under 1 just above the plasmon, is looked for only where the plasmon lies under 5 eV.", "At 633 nm, by axis, ε is −7.6 + 32i across c and 5.6 + 38i along c. Depending on the polarisation, it reflects 65% across c and 61% along c, a contrast of 4 points.", "The absorption of a small sphere of it in water has no strong, clear peak between 0.5 and 5 eV, but rises to 75 μm² per μm³ by 5 eV. The sphere's plasmon needs ε₁ near −3.5 and a small ε₂.", "From 1.62 eV to 2.12 eV, ε₁ is negative for one polarisation and positive for another. But to count as hyperbolic it has to be larger in size than ε₂ in both, and no such range is 0.05 eV wide. Within that stretch it comes nearest at 2.00 eV, where ε is −7.4 + 30i across c and 5.9 + 39i along c."]}, "run_times": {"this_property": ["r²SCAN single point with independent-particle optics (4 atoms, 1,134 k-points, 567-point k-mesh for the optics, 66 bands, k·p interpolation between the k-points): 32 s on 4 vCPUs (AMD EPYC)."]}}